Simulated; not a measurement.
{"material": "amorphous SiO₂/largely crystalline HfO₂ with an oxide layer of 50% Ce and 50% Li", "family": "dipole layers between amorphous silica and largely crystalline hafnia", "design": {"dopant": "Li", "codopant": "Ce", "share": 50}, "added_cations_1e14_per_cm2": {"Ce": 3.63, "Li": 3.63}, "method": "Learned potentials made this structure. NEP89 quenched the two films, and PET-MAD relaxed them, and then, with every mass set to 25 u, melted the middle of the stack at 5000 K, held it at 3200 K for 4.5 ps, cooled it to 1400 K in 9 ps and then to 100 K, and relaxed it. r²SCAN at 500 eV (PAW, Γ point, dipole correction) then relaxed it for up to 12 steps, towards 0.12 eV/Å. Atoms tagged 0 stayed where the potentials put them, and those tagged 2 moved as one body. The undoped stacks' and crystalline oxides' values were calculated beforehand in the DFT code, with the same PAW files. A threshold shift is the vacuum step of a blank, which is the same stack with a layer of HfO₂, less this stack's.", "check_against_measurements": "This method missed its check: for six elements, differences between mean shifts were 0.32 V off, where 0.25 was allowed and predicting no change gives 0.44. That supports a large change's direction, and not its size. The other quantities are unchecked. No measured shift was compared for Ce. No measured shift was compared for Li.", "limits": "There is no silicon channel, gate metal or fixed charge, and the layer was put at the interface by hand. The potentials have no explicit long-range electrostatics. PET-MAD's energies favour large dipoles more than r²SCAN's do, so it probably exaggerates differences between layers. The slab's free faces can set its gap. The melt's height is fixed by an assumed volume for each oxide, which the added thickness mostly repeats.", "note": "This is one small glass. Its step scatters from glass to glass by 0.6 to 1.2 V, depending on the layer, so only the mean of many is a prediction. A state's shares are as the DFT code divides it among the atoms, and another division would give other shares.", "zero_of_the_shifts": "The blank only adds HfO₂ to HfO₂, which should shift nothing, yet its vacuum step lies 0.26 ± 0.05 V from that of the stack with no layer, for an unknown cause. So the zero of these shifts is unsure by about that much, and those from the blank were mostly more negative than the measured ones.", "threshold_shift_of_all_cells_V": {"mean": -0.729, "standard_error": 0.064, "cells": 121, "mean_from_the_stack_with_no_layer": -0.467}, "r2SCAN": {"vacuum_step_hafnia_less_silica_eV": -1.361, "slab_gap_eV": 1.44, "highest_filled_state_shares": {"O": 0.92, "Si": 0.04, "Hf": 0.0, "Li": 0.02, "Ce": 0.01}, "lowest_empty_state_shares": {"O": 0.03, "Si": 0.0, "Hf": 0.0, "Li": 0.0, "Ce": 0.97}, "threshold_shift_V": 0.564, "largest_force_left_eV_per_angstrom": 0.103, "dopants": {"Ce": {"effective_coordination_number": 4.7, "oxygen_bond_angstrom": 2.226, "share_of_its_oxygens_on_Si": 0.74, "share_of_its_oxygens_on_Hf": 0.42}, "Li": {"effective_coordination_number": 3.3, "oxygen_bond_angstrom": 1.999, "share_of_its_oxygens_on_Si": 0.54, "share_of_its_oxygens_on_Hf": 0.38}}, "Si_O_Si_bridges": 38, "oxygens_on_one_Si": 20, "O_O_bonds": 0}, "structure_from_the_learned_potentials": {"cell_angstrom": [10.5, 10.5, 28.0], "elements": "O Si O O Si O O O Si O O O Si Si O O Si O O Si Si Si O O O O O O O Si Si O O Si O Si Si O Si O O O O O O O Si O O Si O Si O Si O Si O O O Si O O O Si O O Si Si O O O O O O Hf O O Hf O Hf O Hf O O Hf O O O O O O Hf O O Hf Hf O O Hf O Hf O O O O O O Hf Hf Hf O Hf O Hf Hf O Hf O O O O Hf O O O Hf Hf O O Hf O O O Hf O O Hf O O O Hf O O O Li O Li O O O Li Ce Ce Li O O Ce O Ce O O O", "tags": "111010011110011110000000011011011100110100001000111110100110100100001011222122221211212122112121111122112111112221121122112212211222121112221221111111111111111111", "positions_angstrom": [[0.67, 7.552, 12.17], [9.749, 8.682, 16.077], [5.981, 6.114, 8.958], [5.727, 4.44, 7.091], [2.046, 8.075, 11.487], [9.86, 3.636, 5.691], [4.069, 10.345, 7.43], [8.551, 4.857, 11.49], [9.203, 0.532, 10.857], [6.847, 3.708, 9.38], [1.877, 7.665, 9.891], [3.89, 1.062, 5.087], [5.192, 7.603, 5.875], [7.277, 2.122, 9.215], [8.618, 0.553, 17.403], [3.239, 5.763, 8.891], [1.668, 6.236, 9.113], [2.062, 2.992, 5.44], [9.553, 6.292, 5.849], [6.739, 4.906, 8.249], [4.602, 10.347, 5.885], [10.162, 10.208, 6.317], [0.714, 2.523, 7.627], [4.682, 3.587, 5.003], [3.867, 2.398, 7.346], [2.216, 5.183, 13.26], [2.449, 9.662, 11.453], [0.279, 1.008, 5.52], [8.714, 2.135, 8.41], [8.432, 8.65, 9.166], [3.622, 2.554, 5.726], [0.876, 5.263, 10.13], [3.816, 1.413, 12.237], [5.764, 8.478, 10.892], [6.201, 0.14, 6.052], [4.479, 6.776, 8.719], [3.51, 6.141, 13.429], [10.47, 1.41, 10.223], [4.22, 1.172, 8.372], [3.363, 0.921, 9.69], [7.399, 4.626, 5.115], [4.439, 8.884, 5.177], [8.222, 4.952, 7.562], [5.248, 6.187, 5.081], [5.847, 1.428, 8.749], [1.017, 6.368, 7.557], [5.783, 4.693, 5.498], [9.318, 7.638, 8.185], [8.503, 8.422, 17.126], [0.578, 3.074, 14.637], [10.317, 7.152, 15.922], [3.633, 0.249, 11.187], [9.363, 9.302, 14.672], [8.778, 4.847, 6.016], [5.177, 10.004, 11.149], [7.301, 9.563, 6.555], [8.658, 9.953, 5.776], [9.324, 0.317, 12.424], [9.328, 9.562, 10.156], [10.303, 7.266, 6.941], [7.138, 4.501, 14.47], [10.142, 0.188, 7.871], [4.367, 7.405, 7.246], [6.38, 3.048, 14.658], [7.586, 9.566, 8.158], [0.325, 8.695, 6.287], [10.347, 1.604, 8.639], [0.586, 2.57, 6.012], [6.868, 2.174, 13.369], [6.732, 8.081, 6.152], [7.249, 8.132, 10.182], [4.608, 7.897, 9.887], [8.774, 9.458, 20.982], [5.275, 6.736, 21.182], [1.776, 8.21, 22.567], [10.148, 2.975, 18.187], [3.517, 1.814, 22.991], [0.022, 0.373, 21.461], [5.268, 4.206, 20.985], [0.022, 5.622, 21.468], [0.634, 3.068, 13.029], [5.277, 8.209, 22.572], [2.257, 7.76, 17.863], [6.018, 7.758, 12.314], [7.023, 0.372, 21.469], [3.702, 5.325, 19.197], [7.021, 1.811, 22.996], [0.312, 9.632, 16.878], [0.025, 9.505, 22.934], [1.773, 6.735, 21.18], [1.854, 5.275, 17.261], [8.811, 4.227, 18.896], [1.772, 1.486, 21.175], [2.039, 2.754, 15.324], [8.769, 2.958, 22.572], [1.664, 9.558, 18.711], [8.897, 6.502, 13.417], [3.749, 10.467, 15.232], [6.766, 1.45, 17.623], [10.47, 8.187, 19.036], [1.769, 2.958, 22.569], [7.028, 9.505, 22.945], [6.955, 0.206, 19.35], [0.006, 0.262, 19.284], [3.525, 7.066, 22.991], [5.422, 5.298, 17.213], [4.825, 2.846, 15.017], [5.323, 4.135, 18.846], [0.059, 1.301, 17.274], [0.478, 6.601, 17.813], [0.022, 1.811, 22.992], [3.523, 5.622, 21.466], [8.774, 6.736, 21.181], [3.57, 6.272, 17.121], [3.538, 1.695, 16.164], [8.772, 1.489, 21.179], [8.652, 5.711, 15.185], [10.197, 1.814, 15.314], [3.527, 9.508, 22.943], [0.026, 7.063, 22.996], [2.038, 0.91, 17.524], [8.797, 9.452, 18.86], [5.28, 9.456, 20.986], [5.273, 1.485, 21.182], [6.978, 5.451, 19.32], [8.776, 8.209, 22.569], [7.022, 5.621, 21.47], [10.478, 5.402, 19.365], [3.537, 10.127, 19.317], [3.522, 0.372, 21.465], [7.013, 4.254, 22.946], [1.779, 9.457, 20.982], [3.73, 6.706, 15.035], [5.269, 2.96, 22.571], [7.075, 8.192, 19.1], [8.717, 5.591, 17.357], [5.362, 9.356, 18.865], [8.764, 4.208, 20.988], [7.027, 7.062, 22.997], [1.77, 4.207, 20.986], [6.929, 6.804, 17.604], [0.015, 4.254, 22.942], [3.518, 4.257, 22.943], [7.172, 2.991, 18.829], [9.725, 8.305, 13.055], [7.041, 6.992, 15.619], [5.712, 1.225, 12.257], [4.86, 5.356, 12.936], [5.576, 10.39, 17.138], [6.609, 10.011, 14.345], [1.692, 4.27, 19.05], [0.192, 5.22, 12.228], [8.374, 0.754, 14.266], [2.868, 2.855, 13.016], [7.25, 2.316, 15.871], [3.25, 7.432, 12.427], [6.925, 5.71, 12.306], [5.0, 7.841, 17.498], [5.164, 8.917, 15.156], [10.22, 4.422, 14.993], [7.754, 1.29, 10.568], [4.779, 2.455, 17.779]]}, "structure_after_r2SCAN": {"cell_angstrom": [10.5, 10.5, 28.0], "elements": "O Si O O Si O O O Si O O O Si Si O O Si O O Si Si Si O O O O O O O Si Si O O Si O Si Si O Si O O O O O O O Si O O Si O Si O Si O Si O O O Si O O O Si O O Si Si O O O O O O Hf O O Hf O Hf O Hf O O Hf O O O O O O Hf O O Hf Hf O O Hf O Hf O O O O O O Hf Hf Hf O Hf O Hf Hf O Hf O O O O Hf O O O Hf Hf O O Hf O O O Hf O O Hf O O O Hf O O O Li O Li O O O Li Ce Ce Li O O Ce O Ce O O O", "tags": "111010011110011110000000011011011100110100001000111110100110100100001011222122221211212122112121111122112111112221121122112212211222121112221221111111111111111111", "positions_angstrom": [[0.633, 7.562, 12.059], [9.709, 8.687, 15.751], [5.985, 6.104, 8.987], [5.727, 4.44, 7.091], [1.997, 8.1, 11.385], [9.86, 3.636, 5.691], [4.069, 10.345, 7.43], [8.568, 4.842, 11.257], [9.241, 0.519, 10.816], [6.832, 3.697, 9.372], [1.868, 7.678, 9.797], [3.89, 1.062, 5.087], [5.192, 7.603, 5.875], [7.278, 2.107, 9.214], [8.596, 0.554, 17.015], [3.259, 5.745, 8.891], [1.688, 6.23, 9.065], [2.062, 2.992, 5.44], [9.553, 6.292, 5.849], [6.739, 4.906, 8.249], [4.602, 10.347, 5.885], [10.162, 10.208, 6.317], [0.714, 2.523, 7.627], [4.682, 3.587, 5.003], [3.867, 2.398, 7.346], [2.254, 5.113, 13.008], [2.365, 9.687, 11.372], [0.279, 1.008, 5.52], [8.717, 2.146, 8.407], [8.418, 8.639, 9.163], [3.622, 2.554, 5.726], [0.892, 5.237, 10.041], [3.673, 1.428, 12.226], [5.712, 8.542, 10.893], [6.201, 0.14, 6.052], [4.479, 6.776, 8.719], [3.507, 6.104, 13.187], [10.507, 1.396, 10.206], [4.22, 1.172, 8.372], [3.31, 0.967, 9.658], [7.399, 4.626, 5.115], [4.439, 8.884, 5.177], [8.222, 4.952, 7.562], [5.248, 6.187, 5.081], [5.842, 1.415, 8.76], [1.017, 6.368, 7.557], [5.783, 4.693, 5.498], [9.318, 7.638, 8.185], [8.526, 8.365, 16.857], [0.536, 3.09, 14.36], [10.287, 7.164, 15.554], [3.539, 0.291, 11.145], [9.143, 9.279, 14.404], [8.778, 4.847, 6.016], [5.084, 10.046, 11.124], [7.301, 9.563, 6.555], [8.658, 9.953, 5.776], [9.441, 0.333, 12.37], [9.335, 9.522, 10.16], [10.303, 7.266, 6.941], [7.058, 4.597, 14.186], [10.142, 0.188, 7.871], [4.367, 7.405, 7.246], [6.344, 3.131, 14.384], [7.586, 9.566, 8.158], [0.325, 8.695, 6.287], [10.347, 1.604, 8.639], [0.586, 2.57, 6.012], [6.865, 2.276, 13.1], [6.732, 8.081, 6.152], [7.218, 8.145, 10.202], [4.606, 7.91, 9.87], [8.757, 9.483, 20.635], [5.258, 6.76, 20.834], [1.759, 8.234, 22.22], [10.111, 3.002, 17.832], [3.5, 1.838, 22.644], [0.005, 0.398, 21.114], [5.251, 4.23, 20.638], [0.005, 5.646, 21.121], [0.642, 3.07, 12.759], [5.26, 8.233, 22.225], [2.232, 7.784, 17.528], [5.947, 7.858, 12.339], [7.006, 0.396, 21.121], [3.672, 5.321, 18.848], [7.004, 1.836, 22.649], [0.295, 9.643, 16.5], [0.008, 9.529, 22.587], [1.756, 6.759, 20.832], [1.801, 5.312, 16.925], [8.785, 4.251, 18.552], [1.755, 1.51, 20.828], [1.964, 2.759, 15.112], [8.752, 2.982, 22.225], [1.657, 9.575, 18.369], [8.776, 6.558, 13.099], [3.746, 10.386, 14.966], [6.748, 1.46, 17.309], [10.469, 8.228, 18.718], [1.752, 2.982, 22.222], [7.011, 9.529, 22.598], [6.95, 0.234, 19.012], [-0.023, 0.293, 18.92], [3.508, 7.09, 22.644], [5.408, 5.29, 16.893], [4.794, 2.855, 14.725], [5.31, 4.123, 18.51], [0.048, 1.32, 16.954], [0.441, 6.649, 17.468], [0.004, 1.835, 22.645], [3.506, 5.647, 21.119], [8.757, 6.76, 20.833], [3.542, 6.275, 16.851], [3.511, 1.656, 15.835], [8.755, 1.513, 20.832], [8.588, 5.782, 14.872], [10.116, 1.863, 15.011], [3.51, 9.532, 22.596], [0.009, 7.087, 22.648], [2.021, 0.898, 17.197], [8.78, 9.47, 18.527], [5.263, 9.48, 20.639], [5.256, 1.509, 20.835], [6.953, 5.472, 18.987], [8.759, 8.233, 22.222], [7.005, 5.645, 21.122], [10.44, 5.437, 19.009], [3.527, 10.146, 18.968], [3.505, 0.396, 21.118], [6.996, 4.278, 22.599], [1.762, 9.481, 20.635], [3.745, 6.658, 14.769], [5.252, 2.984, 22.224], [7.045, 8.215, 18.786], [8.652, 5.589, 17.0], [5.344, 9.38, 18.51], [8.746, 4.232, 20.641], [7.01, 7.086, 22.65], [1.752, 4.231, 20.638], [6.881, 6.828, 17.313], [-0.002, 4.278, 22.595], [3.501, 4.281, 22.596], [7.145, 3.008, 18.509], [9.612, 8.409, 12.738], [6.968, 7.085, 15.31], [5.513, 1.053, 12.54], [4.85, 5.363, 12.61], [5.623, 10.381, 16.786], [6.412, 10.21, 13.918], [1.673, 4.322, 18.7], [0.141, 5.237, 12.075], [8.279, 0.803, 14.068], [2.72, 3.026, 12.67], [7.224, 2.417, 15.596], [3.22, 7.456, 12.287], [6.901, 5.71, 11.97], [4.966, 7.834, 17.207], [5.182, 8.823, 14.71], [10.157, 4.465, 14.622], [7.788, 1.244, 10.533], [4.752, 2.427, 17.459]]}, "run_times": ["melt and quench of 2 cells with the learned potential PET-MAD, 64 runs (162 atoms): 2,129 to 5,358 s each on 4 vCPUs (AMD EPYC, Intel Xeon).", "r²SCAN relaxation, 128 runs (162 atoms): 332 to 5,263 s each on 16 vCPUs (AMD EPYC, Intel Xeon).", "HSE06 single point, 4 runs (162 atoms): 456 to 1,578 s each on 16 vCPUs (AMD EPYC, Intel Xeon)."]}